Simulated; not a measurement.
{"formula": "MgIn7", "space_group": "Fm-3m", "property": "relaxed structure and formation energy", "method": {"name": "r²SCAN", "program": "dft", "known_error": "On alloys and other crystals with few anions or none in our tests, it missed measured formation enthalpies by 0.05 eV per atom and volumes by 1.5% on average. Its competing phases and elements may have used any of our builds. Put on one zero, their energies agreed within 0.13 meV per atom in nine of ten, but about one magnetic run in fifty ended in another state."}, "notes": ["A learned potential took the relaxation's first steps, and DFT finished it. No distortion of lower symmetry was looked for, except any that an order of spins or orbitals brings, so the crystal may be unstable against one.", "The hull is built from a list of measured and predicted phases of these elements, in the same method. Most of those were relaxed by a learned potential and then loosely by DFT, which in a few left the potential's cell as it was.", "The states at the Fermi level are averaged over about 0.1 eV.", "A label such as In1 counts that element's sites, in the structure's order.", "The formation energy is relative to hcp Mg and tetragonal In.", "Our list of phases has no other structure of this formula, so none was compared."], "structure": {"cell": {"a": 9.322}, "sites": [["Mg", "4a", 0, 0, 0], ["In", "4b", 0.5, 0.5, 0.5], ["In", "24d", 0, 0.25, 0.25]], "relaxed_in": "r²SCAN", "before_relaxation": {"source": "a calculated one from the Alexandria database", "space_group": "Fm-3m", "cell": {"a": 9.412}, "sites": [["Mg", "4a", 0, 0, 0], ["In", "4b", 0.5, 0.5, 0.5], ["In", "24d", 0, 0.25, 0.25]]}}, "values": {"formation_energy_eV_per_atom": -0.033, "energy_above_hull_meV_per_atom": 20, "cohesive_energy_eV_per_atom": 2.35, "band_gap_eV": 0.0, "states_at_fermi_level_per_eV_per_atom": 0.4, "unenhanced_sommerfeld_coefficient_mJ_per_K2_per_mol_of_atoms": 0.95, "density_g_per_cm3": 6.79, "volume_Å3_per_atom": 25.32, "magnetic_order": "none", "dimensions_of_bonding": 3, "is_polar": false, "nearest_neighbours_Å": {"In–In": 3.3, "Mg–In": 3.3}, "neighbours": {"Mg": "12 In at 3.30 Å [cuboctahedron]", "In1": "12 In at 3.30 Å [cuboctahedron]", "In2": "2 Mg at 3.30 Å and 10 In at 3.30 Å [cuboctahedron]"}, "lowest_mixture_of_other_formulas": [{"formula": "In", "space_group": "Cmce", "share_of_atoms": 0.562, "formation_energy_eV_per_atom": -0.019, "lies_below_the_elements_reference": true, "structure_is_by_analogy": true}, {"formula": "Mg2In5", "space_group": "P4/mbm", "share_of_atoms": 0.438, "formation_energy_eV_per_atom": -0.096, "structure_is_by_analogy": true}], "energy_above_that_mixture_meV_per_atom": 20}, "notes_on_the_results": {"notes": ["The relaxed crystal is itself among the listed phases, one from Alexandria.", "No moments survive from a start with parallel spins."]}, "run_times": {"relaxation_and_ground_state": ["The learned potential PET-MAD, first guess at the structure, which DFT may not use (8 atoms): 13 s on 4 vCPUs (AMD EPYC).", "r²SCAN single point, 3 runs (8 atoms): from 5 s (6×6×6 k-mesh, light settings) to 9 s (4×4×4 k-mesh, spin-polarised) on 4 vCPUs (AMD EPYC), summing to 20 s.", "r²SCAN relaxation, 2 runs (8 atoms): 11 s (6×6×6 k-mesh, 5 steps) and 11 s (432 k-points, 4 steps) on 4 vCPUs (AMD EPYC).", "r²SCAN single point with band energies (8 atoms, 6×6×6 k-mesh, bands at 45 k-points): 11 s on 4 vCPUs (AMD EPYC).", "Together these used 4.4 vCPU-minutes."]}}